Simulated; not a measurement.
{"formula": "Ti3RhP2", "space_group": "P-4m2", "property": "relaxed structure and formation energy", "method": {"name": "r²SCAN", "program": "dft", "known_error": "On compounds other than oxides and halides in our tests, it missed measured formation enthalpies by 0.06 eV per atom and volumes by 1.6% on average. Its competing phases and elements may have used any of our builds. Put on one zero, their energies agreed within 0.13 meV per atom in nine of ten, but about one magnetic run in fifty ended in another state."}, "notes": ["A learned potential took the relaxation's first steps, and DFT finished it. No distortion of lower symmetry was looked for, except any that an order of spins or orbitals brings, so the crystal may be unstable against one.", "The hull is built from a list of measured and predicted phases of these elements, in the same method. Most of those were relaxed by a learned potential and then loosely by DFT, which in a few left the potential's cell as it was.", "In our tests the cohesive energies of 22 transition metals missed by 0.4 eV per atom on average, and a compound carries its elements' errors in proportion.", "The states at the Fermi level are averaged over about 0.1 eV.", "A label such as Ti1 counts that element's sites, in the structure's order.", "The formation energy is relative to ω-Ti (lower in r²SCAN than its usual form), fcc Rh and black P (measured enthalpies usually start from red P or else from white P, which lies higher).", "Our list of phases has no other structure of this formula, so none was compared."], "values": {"formation_energy_eV_per_atom": -1.144, "energy_above_hull_meV_per_atom": 73, "cohesive_energy_eV_per_atom": 5.52, "band_gap_eV": 0.0, "states_at_fermi_level_per_eV_per_atom": 0.74, "unenhanced_sommerfeld_coefficient_mJ_per_K2_per_mol_of_atoms": 1.75, "density_g_per_cm3": 5.95, "volume_Å3_per_atom": 14.35, "magnetic_order": "none", "dimensions_of_bonding": 3, "is_polar": false, "nearest_neighbours_Å": {"Ti–P": 2.48, "Ti–Rh": 2.55}, "neighbours": {"Ti1": "4 Rh at 2.55 Å, 4 P at 2.56 Å and 4 Ti at 2.93 Å", "Ti2": "5 P (1 at 2.48 and 4 at 2.60 Å), 6 Ti (2 at 2.93 and 4 at 3.23 Å) and 2 Rh at 2.93 Å", "Rh": "8 Ti (4 at 2.55 and 4 at 2.93 Å) and 4 P at 2.56 Å", "P": "7 Ti (1 at 2.48, 2 at 2.56 and 4 at 2.60 Å) and 2 Rh at 2.56 Å"}, "shortest_distances_of_other_pairs_Å": {"Rh–Rh": 3.61}, "lowest_mixture_of_other_formulas": [{"formula": "Ti7P4", "space_group": "C2/m", "share_of_atoms": 0.531, "formation_energy_eV_per_atom": -1.225, "structure_is_from": "the Materials Project"}, {"formula": "TiRhP", "space_group": "Pnma", "share_of_atoms": 0.42, "formation_energy_eV_per_atom": -1.25, "structure_is_by_analogy": true}, {"formula": "Ti9Rh11", "space_group": "I4/m", "share_of_atoms": 0.048, "formation_energy_eV_per_atom": -0.842, "structure_is_from": "our own calculations"}], "energy_above_that_mixture_meV_per_atom": 73}, "structure": {"cell": {"a": 3.61, "c": 6.607}, "sites": [["Ti", "1a", 0, 0, 0], ["Ti", "2g", 0, 0.5, 0.3498], ["Rh", "1b", 0.5, 0.5, 0], ["P", "2g", 0, 0.5, 0.7257]], "relaxed_in": "r²SCAN", "before_relaxation": {"source": "a calculated one from the Open Quantum Materials Database", "space_group": "P-4m2", "cell": {"a": 3.62, "c": 6.625}, "sites": [["Ti", "1a", 0, 0, 0], ["Ti", "2g", 0, 0.5, 0.3492], ["Rh", "1b", 0.5, 0.5, 0], ["P", "2g", 0, 0.5, 0.7251]]}}, "notes_on_the_results": {"notes": ["Through its 4 P, Ti1 shares edges with 4 Ti and 4 Rh, and corners with 16 Ti (Ti–P–Ti 90 to 135°). Through its 5 P, Ti2 shares edges with 10 Ti and 2 Rh, and corners with 10 Ti (Ti–P–Ti 129 to 158°) and 6 Rh. Through its 4 P, Rh shares edges with 8 Ti, and corners with 12 Ti and 4 Rh (Rh–P–Rh 90°).", "No lower state came from starting with parallel or opposed spins. The first, coarse run had moments, which died in the relaxation."]}, "run_times": {"relaxation_and_ground_state": ["The learned potential PET-MAD, first guess at the structure, which DFT may not use (6 atoms): 10 s on 4 vCPUs (AMD EPYC).", "r²SCAN single point, 12 runs: from 5 s (6 atoms, 384 k-points, light settings) to 37 s (12 atoms, 196 k-points, spin-polarised, light settings) on 4 vCPUs, summing to 3.0 min.", "r²SCAN single point (12 atoms, 200 k-points, spin-polarised, light settings): 15 s on 16 vCPUs (AMD EPYC).", "r²SCAN relaxation, 2 runs (6 atoms, 432 k-points, spin-polarised, 6 steps): 10 to 14 s each on 16 vCPUs (AMD EPYC).", "r²SCAN single point with band energies (6 atoms, 486 k-points, bands at 233 k-points): 31 s on 4 vCPUs (Intel Xeon).", "Together these used 25 vCPU-minutes."]}}